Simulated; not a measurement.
{"formula": "Ca3SrIrO6", "space_group": "R-3c", "property": "random alloy", "of": {"alloy": "(Ca1-xSrx)4IrO6", "x": 0.25}, "method": {"name": "r²SCAN on a special quasirandom cell of 44 atoms, at 0 K and without the entropy of mixing; the gap is HSE06's without spin–orbit coupling, from that cell's highest filled level to its lowest empty one", "program": "The DFT code, and icet 4.0 for the arrangement", "known_error": "In our one test on a magnet of a 4d or 5d metal HSE06's gap was about 2 eV wider than the measured one, and in 44 magnetic insulators of 3d metals it missed by 0.7 eV on average."}, "notes": ["The gap is that of one small arrangement, whose outermost levels may lie on a few atoms, so it can differ in a larger cell.", "Without a U, r²SCAN's gap in a compound with moments on an open d shell can be several times too narrow, or missing.", "HSE06 can hold up the moments of an open d shell, and open a false gap in a compound that is really a metal, or make a real gap far too wide.", "r²SCAN can choose the wrong magnetic order for an end member, or give one to a crystal that really has none.", "Spin–orbit coupling is left out, though it is strong on Ir, and can change or remove the moments, and with them the order and any gap.", "The cell holds only 4 Sr atoms, so it is a rough stand-in for a random alloy.", "Sr is spread evenly over 2 kinds of site, though real atoms may prefer one.", "The formation energy is relative to fcc Ca, fcc Sr (ferromagnetic in r²SCAN, unlike the real metal; the moments lower that metal by about 8 meV per Sr atom), fcc Ir and O₂ molecules."], "values": {"band_gap_eV": 1.34, "mixing_energy_meV_per_atom": 9.1, "interaction_parameter_eV_per_shared_site": 0.134, "formation_energy_eV_per_atom": -2.563, "net_spin_moment_μB_per_atom": 0.09, "mean_sizes_of_spin_moments_in_atomic_spheres_μB": {"Ir": 0.46, "O": 0.05}, "density_g_per_cm3": 5.65, "volume_Å3_per_atom": 13.26, "volume_above_vegards_law_percent": 0.3}, "structure": {"cell": {"a": 9.45, "c": 11.322}, "sites": [[{"Ca": 0.75, "Sr": 0.25}, "6a", 0, 0, 0.25], [{"Ca": 0.75, "Sr": 0.25}, "18e", 0.3619, 0, 0.25], ["Ir", "6b", 0, 0, 0], ["O", "36f", 0.0319, 0.1902, 0.3972]], "relaxed_in": "r²SCAN", "starting_structure": "one between the relaxed Ca4IrO6 and Sr4IrO6, both begun in the structure of Ca4IrO6, which is a measured one from the Crystallography Open Database"}, "ground_state": {"method": "r²SCAN", "program": "dft", "energy_above_hull_meV_per_atom": 47}, "notes_on_the_results": {"notes": ["Among measured and predicted phases the hull is of Sr2CaIrO6 (P2_1/c), CaO (Fm-3m), Ca5Ir3O12 (P-62m) and Ir, and lies 38 meV per atom below the end members in this structure, from which the mixing energy is taken.", "The cell's spins were started in the ferromagnetic order that was found for Ca4IrO6, but any on Sr as they lie in Sr4IrO6. No other start was tried, so a lower state may exist, and a real alloy's spins may be disordered. The mixing energy is taken from each end member's own lowest state, which for Sr4IrO6 is ferromagnetic.", "The structure is the supercell's average, in Ca4IrO6's symmetry, and the atoms lie up to 0.17 Å from its sites. A learned potential took the relaxation's first steps, and DFT finished it.", "Another structure of this formula, one from the Materials Project in space group C2, lies 16 meV per atom below the crystal. That structure has a formation energy of −2.579 eV per atom and 13.3 Å³ per atom, and is listed with 22 atoms in its primitive cell. On its own mesh of k-points, that structure's gap is 0.1 eV in r²SCAN (a full calculation may find another magnetic order, and a gap that differs by about 1 eV)."]}, "run_times": {"this_property": ["r²SCAN single point, 3 runs (22 atoms): from 9 s (108 k-points, light settings) to 14 s (80 k-points, spin-polarised, light settings) on 4 vCPUs (AMD EPYC), summing to 35 s.", "r²SCAN single point, 23 runs (spin-polarised): from 8 s (22 atoms, 108 k-points, light settings) to 2.8 min (44 atoms, 216 k-points) on 16 vCPUs (AMD EPYC), summing to 13 min.", "r²SCAN relaxation, 6 runs (spin-polarised): from 18 s (22 atoms, 128 k-points, 5 steps) to 2.1 min (44 atoms, 72 k-points, 7 steps) on 16 vCPUs (AMD EPYC), summing to 6.3 min.", "r²SCAN single point with band energies, 4 runs (22 atoms, 320 k-points, spin-polarised): from 33 s (bands at 10 k-points) to 56 s (bands at 218 k-points) on 16 vCPUs (AMD EPYC), summing to 2.9 min.", "r²SCAN single point with density of states (22 atoms, 100 k-points, 800-point k-mesh for the density of states, spin-polarised): 75 s on 16 vCPUs (AMD EPYC).", "r²SCAN+SOC single point with density of states (22 atoms, 100 k-points, 800-point k-mesh for the density of states): 11 min on 16 vCPUs (AMD EPYC).", "r²SCAN+SOC single point with band energies, 2 runs (22 atoms, 100 k-points): 3.4 min (bands at 15 k-points) and 6.8 min (with a search for the band edges over many further k-points) on 16 vCPUs (AMD EPYC).", "The learned potential PET-MAD, first guess at the structure, which DFT may not use (22 atoms): 15 s on 4 vCPUs (Intel Xeon).", "r²SCAN single point, 3 runs (22 atoms): from 17 s (108 k-points, light settings) to 25 s (32 k-points, spin-polarised) on 4 vCPUs (Intel Xeon), summing to 64 s.", "r²SCAN single point, 26 runs (spin-polarised): from 9 s (22 atoms, 108 k-points, light settings) to 7.1 min (44 atoms, 210 k-points) on 16 vCPUs (Intel Xeon), summing to 27 min.", "r²SCAN relaxation, 8 runs (spin-polarised): from 20 s (22 atoms, 128 k-points, 4 steps) to 7.2 min (44 atoms, 4×4×4 k-mesh, 5 steps) on 16 vCPUs (Intel Xeon), summing to 22 min.", "r²SCAN single point with band energies, 6 runs (spin-polarised): from 31 s (22 atoms, 128 k-points, bands at 22 k-points) to 15 min (44 atoms, 210 k-points, bands at 115 k-points) on 16 vCPUs (Intel Xeon), summing to 43 min.", "The learned potential PET-OMat, relaxations of the shaken end members, with the choice of their supercell (44 atoms): 38 s on 4 vCPUs (AMD EPYC).", "icet and the learned potential PET-OMat, search for a special quasirandom structure, and its relaxation to start DFT from (44 atoms): 43 s on 4 vCPUs (AMD EPYC).", "HSE06 single point with band energies (44 atoms, 3×3×3 k-mesh, bands at 3 k-points, spin-polarised): 7.1 min on 32 vCPUs (Intel Xeon).", "Together these used 41 vCPU-hours.", "Of these, the runs added for a random alloy's supercell (methods run: r²SCAN, a learned potential, HSE06) used 35 vCPU-hours.", "A calculation may also rest on runs that weren't added for it.", "Its runs, timed or not, include those on its pure end members."]}}